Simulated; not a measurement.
{"formula": "Sc6CSb2", "space_group": "Fm-3m", "property": "optical response and colour of a metal", "method": {"name": "r²SCAN", "program": "dft", "known_error": "In our tests on 21 metals, its reflectance near 633 nm missed the measured one by 4 percentage points in the median, but by 19 to 28 in copper, TiN and AuAl₂, and in an earlier test by 38 in VN."}, "notes": ["The spectrum is that of independent particles, without local fields or spin–orbit coupling. The free electrons' damping isn't calculated, but taken as 0.1 eV. The transitions between bands are smeared by 0.1 eV, and their lifetimes, which would smooth peaks and dips, are left out.", "A reflectance is a flat surface's at normal incidence, and the colour is that of its mirror reflection in daylight. They and ε are means over polarisations. The film is free-standing and has that mean ε, and the sunlight is AM1.5G. The sphere is far smaller than the wavelength, and a value for a range is a mean over photon energy. The dip is the lowest clear local minimum from 390 to 750 nm, and its place is only rough.", "These are the figures of the magnetic order that is given, and can change much with that order. The plasma energy and colour can be far off if the moments are false.", "The lowest plasmon is taken as the first energy at which ε₁ rises through zero with an ε₂ under 2, or under 5 if that zero is sharp. The strongest peak of energy loss can lie far higher. Over 8 eV ε₁ often grazes zero, so the plasmon can be many eV wide, and another zero could have counted. Its energy hasn't been tested against measurement."], "caution": "The crystal's structure or ground state is in some doubt; see the notes after the results.", "values": {"unscreened_plasma_energy_of_free_electrons_eV": 2.43, "lowest_plasmon_eV": 15.44, "interband_onset_eV": null, "reflectance_percent": {"450 nm": 37, "550 nm": 32, "633 nm": 35, "650 nm": 35}, "permittivity_at_633_nm": {"ε1": 3.3, "ε2": 8.8}, "dip_in_reflectance": {"wavelength_nm": 520, "reflectance_percent": 31}, "interband_ε2": {"0.5 eV": 76, "0.75 eV": 39, "1 eV": 25, "1.25 eV": 17, "1.5 eV": 13, "2 eV": 8.8, "3 eV": 11, "5 eV": 10}, "colour_CIELAB": {"L*": 64, "a*": 5, "b*": -5, "C*": 7}, "sunlight_absorbed_by_an_opaque_piece_percent": 53, "daylight_through_a_10_nm_film_percent": 46, "absorption_of_a_small_sphere_in_water_um2_per_um3": {"400 to 700 nm": 15, "700 to 1350 nm": 10}, "mean_interband_ε2_from_800_to_2500_nm": 30}, "structure": {"cell": {"a": 9.017}, "sites": [["Sc", "24e", 0.2496, 0, 0], ["C", "4a", 0, 0, 0], ["Sb", "8c", 0.25, 0.25, 0.25]], "relaxed_in": "r²SCAN", "starting_structure": "a calculated one from the Alexandria database"}, "ground_state": {"method": "r²SCAN", "program": "dft", "energy_above_hull_meV_per_atom": 76, "magnetic_order": "ferromagnetic", "kind_of_order_is_decided_in_this_method": false}, "notes_on_the_results": {"notes": ["The mean ε₁ first rises through zero at 0.26 eV, but with an ε₂ of 100 that is too damped to count as a plasmon. The lowest zero that is sharp, or has little loss, is the plasmon at 15.44 eV.", "Up to 8 eV, the mean ε₂ of the transitions between bands has a local peak of 15 at 3.9 eV. It is already over 1 at 0.3 eV, the lowest energy that is looked at, so no onset is given. A clear window, in which it stays under 1 just above the plasmon, is looked for only where the plasmon lies under 5 eV.", "Between 0.5 and 5 eV, a small sphere of it in water absorbs with its most prominent peak at 1.68 eV, where its cross-section for each volume is 18 μm² per μm³ and ε is −0.42 + 9.0i. By 5 eV that cross-section has risen further, to 47. The sphere's plasmon needs ε₁ near −3.5 and a small ε₂.", "The remaining notes are on the crystal's structure and ground state.", "The magnetic order is undecided, since the lowest states are too close to rank with confidence. DFT often gives a metal weak moments that the real one lacks, so this one's may not be real."]}, "run_times": {"this_property": ["r²SCAN single point with independent-particle optics (9 atoms, 8×8×8 k-mesh, 136 bands, k·p interpolation between the k-points, spin-polarised): 74 s on 4 vCPUs (AMD EPYC)."]}}